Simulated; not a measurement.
{"material": "AlP/Zn₀.₈₁₂₅Cd₀.₁₈₇₅S on Zn₀.₈₁₂₅Cd₀.₁₈₇₅S(110)", "family": "junctions between semiconductors of different families", "design": {"substrate": "Zn0.8125Cd0.1875S", "face": "110", "first": "AlP", "second": "Zn0.8125Cd0.1875S"}, "junction": "AlP/Zn₀.₈₁₂₅Cd₀.₁₈₇₅S on Zn₀.₈₁₂₅Cd₀.₁₈₇₅S(110)", "substrate": "Zn0.8125Cd0.1875S", "face": "110", "method": "VASP. Each layer is strained to the substrate's lattice and relaxed in r²SCAN+rVV10. Its band edges are HSE06's, plus the shift that spin–orbit coupling gives the valence edge in r²SCAN. A superlattice of the two, relaxed in r²SCAN, lines them up. An alloy's conduction edge is the centre of its lowest unfolded valley. Its valence edge comes from the centre of its cell's three top levels, split again by the standard three-band formula, with its parents' calculated splitting under this strain and the cell's own strength of spin–orbit coupling.", "check_against_measurements": {"summary": "Against 14 measured junctions between families, the barrier for holes missed by 0.38 eV on average and by up to 0.75. Ten have germanium or its tin alloy as one side, six of them from one laboratory, and all ten steps came out too large in size. Only two join a III–V to a II–VI, and both came out about 0.2 eV too small. The other two, with silicon and copper chloride, came out 0.6 eV too small, and silicon-rich layers were left out of these rules after that was seen. Ten were measured on (001), where the offset depends on the interface's make-up, and all were calculated on (110). Barriers for electrons missed by 0.34 on average, their changes were no better than predicting none, and the gaps weren't scored.", "properties": {"barrier for holes": {"bar": "missed, with values 0.38 eV off on average against a bar of 0.34, though its error in a change is 0.17 where predicting no change has 0.49", "least_change_taken_as_resolved": "0.65 eV"}}, "failed": {"barrier for electrons": "an error in a change of 0.34 eV, against a bar of 0.17 and 0.33 for predicting no change"}}, "limits": "The atoms are at rest and the interfaces abrupt. Each layer is taken as coherent and uniform, whether or not it could be grown so. This method's gaps are mostly too small, by up to about 0.3 eV in cubic III–V compounds, 0.5 in cubic II–VI ones and 0.9 in ZnO, so it can close a narrow gap that is really open. Real interfaces between families mix and dope each other, which is left out. Against the centre of the top levels in cells of 256 atoms, in r²SCAN without spin–orbit coupling, an alloy's valence edge was mostly within 0.04 eV, but up to 0.12 too low in alloys of very unlike anions, whose highest, partly localised level lay up to 0.18 above it. The small cell also mixes the valleys, so the conduction edge can lie 0.3 eV above the cell's lowest level, and is then uncertain by about 0.1.", "definition": "A barrier is the step in energy that a carrier meets in passing from the first layer into the second, as the mean of the superlattice's two interfaces. For electrons it is the second layer's conduction edge less the first's, and for holes the first layer's valence edge less the second's.", "barriers_eV": {"HSE06": {"electrons": 0.143, "holes": 0.64}, "HSE06 with spin–orbit coupling": {"electrons": 0.143, "holes": 0.642}}, "alignment_as_calculated": "of type I, with both carriers in the first layer, though its smaller barrier is near enough to zero for the method's error to change the type", "first_layer": {"material": "AlP", "cell": "four atoms", "unstrained_a_by_Vegards_law_A": 5.463, "mean_strain_in_plane_percent": 0.0, "strain_along_growth_axis_percent": -0.0, "mean_tensile_stress_in_plane_GPa": -0.0, "mean_bond_lengths_A": {"Al–P": 2.366}, "band_gap_eV": {"HSE06": 2.269, "HSE06 with spin–orbit coupling": 2.25}, "HSE06_valleys_above_conduction_edge_eV": {"X": [0.0, 0.0, 0.0], "Δ": [0.17, 0.17, 0.17], "L": [1.37, 1.37, 1.37, 1.37], "Γ": [1.94]}, "r2SCAN_splitting_of_top_two_valence_bands_eV": 0.0, "structure_before_relaxing": {"cell_A": [[3.863, 0.0, 0.0], [0.0, 5.463, 0.0], [0.0, 0.0, 3.863]], "symbols": ["Al", "P", "Al", "P"], "positions_A": [[0.0, 0.0, 0.966], [0.0, 1.366, 2.897], [1.931, 2.732, 2.897], [1.931, 4.097, 0.966]]}, "structure_after_relaxing": {"cell_A": [[3.863, 0.0, 0.0], [0.0, 5.463, 0.0], [0.0, 0.0, 3.863]], "symbols": ["Al", "P", "Al", "P"], "positions_A": [[0.0, 0.0, 0.966], [0.0, 1.366, 2.897], [1.931, 2.732, 2.897], [1.931, 4.097, 0.966]]}}, "second_layer": {"material": "Zn0.8125Cd0.1875S", "cell": "one special quasirandom structure of 32 atoms", "unstrained_a_by_Vegards_law_A": 5.463, "mean_strain_in_plane_percent": 0.0, "strain_along_growth_axis_percent": -0.04, "mean_tensile_stress_in_plane_GPa": 0.1, "mean_bond_lengths_A": {"Cd–S": 2.502, "Zn–S": 2.336}, "band_gap_eV": {"HSE06": 3.052, "HSE06 with spin–orbit coupling": 3.035}, "HSE06_valleys_above_conduction_edge_eV": {"Γ": [0.0], "X": [1.31, 1.29, 1.24], "L": [1.36, 1.36, 1.36, 1.36], "Δ": [1.43, 1.43, 1.37]}, "splitting_of_top_two_valence_bands_from_its_parents_under_this_strain_eV": 0.0, "small_cells_own_highest_level_above_the_valence_edge_eV": 0.015, "structure_before_relaxing": {"cell_A": [[7.726, 0.0, 0.0], [0.0, 10.926, 0.0], [0.0, 0.0, 7.726]], "symbols": ["Zn", "S", "Zn", "S", "Zn", "S", "Zn", "S", "Zn", "S", "Zn", "S", "Zn", "S", "Zn", "S", "Zn", "S", "Zn", "S", "Cd", "S", "Cd", "S", "Zn", "S", "Zn", "S", "Cd", "S", "Zn", "S"], "positions_A": [[0.0, 0.0, 0.966], [0.0, 1.366, 2.897], [1.931, 2.732, 2.897], [1.931, 4.097, 0.966], [0.0, 0.0, 4.829], [0.0, 1.366, 6.76], [1.931, 2.732, 6.76], [1.931, 4.097, 4.829], [0.0, 5.463, 0.966], [0.0, 6.829, 2.897], [1.931, 8.194, 2.897], [1.931, 9.56, 0.966], [0.0, 5.463, 4.829], [0.0, 6.829, 6.76], [1.931, 8.194, 6.76], [1.931, 9.56, 4.829], [3.863, 0.0, 0.966], [3.863, 1.366, 2.897], [5.794, 2.732, 2.897], [5.794, 4.097, 0.966], [3.863, 0.0, 4.829], [3.863, 1.366, 6.76], [5.794, 2.732, 6.76], [5.794, 4.097, 4.829], [3.863, 5.463, 0.966], [3.863, 6.829, 2.897], [5.794, 8.194, 2.897], [5.794, 9.56, 0.966], [3.863, 5.463, 4.829], [3.863, 6.829, 6.76], [5.794, 8.194, 6.76], [5.794, 9.56, 4.829]]}, "structure_after_relaxing": {"cell_A": [[7.726, 0.0, 0.0], [0.0, 10.926, 0.0], [0.0, 0.0, 7.723]], "symbols": ["Zn", "S", "Zn", "S", "Zn", "S", "Zn", "S", "Zn", "S", "Zn", "S", "Zn", "S", "Zn", "S", "Zn", "S", "Zn", "S", "Cd", "S", "Cd", "S", "Zn", "S", "Zn", "S", "Cd", "S", "Zn", "S"], "positions_A": [[0.014, -0.032, 0.985], [0.001, 1.335, 2.882], [1.892, 2.731, 2.858], [1.915, 4.127, 0.966], [0.019, -0.039, 4.799], [0.106, 1.232, 6.759], [1.884, 2.73, 6.797], [1.819, 3.995, 4.83], [0.016, 5.494, 0.982], [0.017, 6.832, 2.884], [1.896, 8.196, 2.862], [1.921, 9.559, 0.981], [0.025, 5.49, 4.806], [0.003, 6.801, 6.766], [1.891, 8.191, 6.8], [1.826, 9.431, 4.822], [3.848, -0.03, 0.991], [3.868, 1.468, 2.782], [5.837, 2.731, 2.85], [5.794, 4.231, 1.073], [3.853, -0.029, 4.797], [3.75, 1.363, 6.869], [5.834, 2.733, 6.797], [5.905, 4.1, 4.712], [3.833, 5.503, 0.987], [3.858, 6.961, 2.792], [5.841, 8.198, 2.859], [5.806, 9.583, 0.967], [3.833, 5.496, 4.817], [3.862, 6.934, 6.871], [5.837, 8.193, 6.796], [5.907, 9.456, 4.826]]}}, "superlattice_before_relaxing": {"cell_A": [[7.726, 0.0, 0.0], [0.0, 10.926, 0.0], [0.0, 0.0, 30.897]], "symbols": ["Al", "P", "Al", "P", "Al", "P", "Al", "P", "Al", "P", "Al", "P", "Al", "P", "Al", "P", "Al", "P", "Al", "P", "Al", "P", "Al", "P", "Al", "P", "Al", "P", "Al", "P", "Al", "P", "Al", "P", "Al", "P", "Al", "P", "Al", "P", "Al", "P", "Al", "P", "Al", "P", "Al", "P", "Al", "P", "Al", "P", "Al", "P", "Al", "P", "Al", "P", "Al", "P", "Al", "P", "Al", "P", "Zn", "S", "Zn", "S", "Zn", "S", "Zn", "S", "Zn", "S", "Zn", "S", "Zn", "S", "Zn", "S", "Zn", "S", "Zn", "S", "Cd", "S", "Cd", "S", "Zn", "S", "Zn", "S", "Cd", "S", "Zn", "S", "Zn", "S", "Zn", "S", "Zn", "S", "Zn", "S", "Zn", "S", "Zn", "S", "Zn", "S", "Zn", "S", "Zn", "S", "Zn", "S", "Cd", "S", "Cd", "S", "Zn", "S", "Zn", "S", "Cd", "S", "Zn", "S"], "positions_A": [[0.0, 0.0, 0.966], [0.0, 1.366, 2.897], [1.931, 2.732, 2.897], [1.931, 4.097, 0.966], [0.0, 0.0, 4.829], [0.0, 1.366, 6.76], [1.931, 2.732, 6.76], [1.931, 4.097, 4.829], [0.0, 0.0, 8.692], [0.0, 1.366, 10.623], [1.931, 2.732, 10.623], [1.931, 4.097, 8.692], [0.0, 0.0, 12.554], [0.0, 1.366, 14.486], [1.931, 2.732, 14.486], [1.931, 4.097, 12.554], [0.0, 5.463, 0.966], [0.0, 6.829, 2.897], [1.931, 8.194, 2.897], [1.931, 9.56, 0.966], [0.0, 5.463, 4.829], [0.0, 6.829, 6.76], [1.931, 8.194, 6.76], [1.931, 9.56, 4.829], [0.0, 5.463, 8.692], [0.0, 6.829, 10.623], [1.931, 8.194, 10.623], [1.931, 9.56, 8.692], [0.0, 5.463, 12.554], [0.0, 6.829, 14.486], [1.931, 8.194, 14.486], [1.931, 9.56, 12.554], [3.863, 0.0, 0.966], [3.863, 1.366, 2.897], [5.794, 2.732, 2.897], [5.794, 4.097, 0.966], [3.863, 0.0, 4.829], [3.863, 1.366, 6.76], [5.794, 2.732, 6.76], [5.794, 4.097, 4.829], [3.863, 0.0, 8.692], [3.863, 1.366, 10.623], [5.794, 2.732, 10.623], [5.794, 4.097, 8.692], [3.863, 0.0, 12.554], [3.863, 1.366, 14.486], [5.794, 2.732, 14.486], [5.794, 4.097, 12.554], [3.863, 5.463, 0.966], [3.863, 6.829, 2.897], [5.794, 8.194, 2.897], [5.794, 9.56, 0.966], [3.863, 5.463, 4.829], [3.863, 6.829, 6.76], [5.794, 8.194, 6.76], [5.794, 9.56, 4.829], [3.863, 5.463, 8.692], [3.863, 6.829, 10.623], [5.794, 8.194, 10.623], [5.794, 9.56, 8.692], [3.863, 5.463, 12.554], [3.863, 6.829, 14.486], [5.794, 8.194, 14.486], [5.794, 9.56, 12.554], [0.014, 10.894, 16.437], [0.001, 1.335, 18.333], [1.892, 2.731, 18.309], [1.915, 4.127, 16.417], [0.019, 10.887, 20.251], [0.106, 1.232, 22.211], [1.884, 2.73, 22.249], [1.819, 3.995, 20.281], [0.016, 5.494, 16.434], [0.017, 6.832, 18.336], [1.896, 8.196, 18.314], [1.921, 9.559, 16.432], [0.025, 5.49, 20.257], [0.003, 6.801, 22.218], [1.891, 8.191, 22.252], [1.826, 9.431, 20.274], [3.848, 10.896, 16.442], [3.868, 1.468, 18.234], [5.837, 2.731, 18.302], [5.794, 4.231, 16.525], [3.853, 10.897, 20.248], [3.75, 1.363, 22.32], [5.834, 2.733, 22.248], [5.905, 4.1, 20.164], [3.833, 5.503, 16.439], [3.858, 6.961, 18.243], [5.841, 8.198, 18.31], [5.806, 9.583, 16.419], [3.833, 5.496, 20.269], [3.862, 6.934, 22.322], [5.837, 8.193, 22.247], [5.907, 9.456, 20.278], [0.014, 10.894, 24.16], [0.001, 1.335, 26.056], [1.892, 2.731, 26.032], [1.915, 4.127, 24.14], [0.019, 10.887, 27.974], [0.106, 1.232, 29.934], [1.884, 2.73, 29.972], [1.819, 3.995, 28.004], [0.016, 5.494, 24.157], [0.017, 6.832, 26.059], [1.896, 8.196, 26.037], [1.921, 9.559, 24.155], [0.025, 5.49, 27.98], [0.003, 6.801, 29.941], [1.891, 8.191, 29.975], [1.826, 9.431, 27.997], [3.848, 10.896, 24.165], [3.868, 1.468, 25.957], [5.837, 2.731, 26.024], [5.794, 4.231, 24.247], [3.853, 10.897, 27.971], [3.75, 1.363, 30.043], [5.834, 2.733, 29.971], [5.905, 4.1, 27.886], [3.833, 5.503, 24.162], [3.858, 6.961, 25.966], [5.841, 8.198, 26.033], [5.806, 9.583, 24.141], [3.833, 5.496, 27.991], [3.862, 6.934, 30.045], [5.837, 8.193, 29.97], [5.907, 9.456, 28.0]]}, "superlattice_after_relaxing": {"cell_A": [[7.726, 0.0, 0.0], [0.0, 10.926, 0.0], [0.0, 0.0, 30.897]], "symbols": ["Al", "P", "Al", "P", "Al", "P", "Al", "P", "Al", "P", "Al", "P", "Al", "P", "Al", "P", "Al", "P", "Al", "P", "Al", "P", "Al", "P", "Al", "P", "Al", "P", "Al", "P", "Al", "P", "Al", "P", "Al", "P", "Al", "P", "Al", "P", "Al", "P", "Al", "P", "Al", "P", "Al", "P", "Al", "P", "Al", "P", "Al", "P", "Al", "P", "Al", "P", "Al", "P", "Al", "P", "Al", "P", "Zn", "S", "Zn", "S", "Zn", "S", "Zn", "S", "Zn", "S", "Zn", "S", "Zn", "S", "Zn", "S", "Zn", "S", "Zn", "S", "Cd", "S", "Cd", "S", "Zn", "S", "Zn", "S", "Cd", "S", "Zn", "S", "Zn", "S", "Zn", "S", "Zn", "S", "Zn", "S", "Zn", "S", "Zn", "S", "Zn", "S", "Zn", "S", "Zn", "S", "Zn", "S", "Cd", "S", "Cd", "S", "Zn", "S", "Zn", "S", "Cd", "S", "Zn", "S"], "positions_A": [[0.013, 0.01, 1.003], [-0.001, 1.462, 2.878], [1.932, 2.831, 2.905], [1.923, 4.172, 0.961], [-0.002, 0.105, 4.832], [0.002, 1.461, 6.772], [1.933, 2.827, 6.783], [1.932, 4.186, 4.847], [0.005, 0.095, 8.703], [0.005, 1.46, 10.634], [1.935, 2.827, 10.65], [1.935, 4.193, 8.716], [0.006, 0.101, 12.569], [0.006, 1.441, 14.505], [1.937, 2.777, 14.484], [1.936, 4.194, 12.59], [0.017, 5.537, 1.018], [0.005, 6.939, 2.916], [1.93, 8.297, 2.954], [1.925, 9.593, 1.001], [0.0, 5.554, 4.842], [0.004, 6.924, 6.772], [1.933, 8.293, 6.789], [1.931, 9.672, 4.87], [0.005, 5.561, 8.706], [0.006, 6.925, 10.635], [1.936, 8.291, 10.652], [1.935, 9.655, 8.721], [0.007, 5.567, 12.569], [0.006, 6.906, 14.506], [1.937, 8.243, 14.482], [1.936, 9.657, 12.588], [3.843, 0.016, 1.028], [3.862, 1.456, 2.906], [5.792, 2.831, 2.95], [5.788, 4.273, 1.105], [3.866, 0.102, 4.849], [3.866, 1.464, 6.779], [5.798, 2.826, 6.805], [5.796, 4.186, 4.882], [3.867, 0.094, 8.704], [3.868, 1.462, 10.628], [5.801, 2.826, 10.65], [5.799, 4.197, 8.726], [3.868, 0.099, 12.556], [3.869, 1.442, 14.481], [5.8, 2.776, 14.464], [5.801, 4.198, 12.58], [3.832, 5.548, 1.041], [3.854, 6.936, 2.941], [5.792, 8.297, 2.915], [5.795, 9.626, 0.966], [3.865, 5.551, 4.857], [3.865, 6.927, 6.778], [5.799, 8.292, 6.781], [5.796, 9.66, 4.85], [3.866, 5.56, 8.705], [3.867, 6.927, 10.628], [5.801, 8.291, 10.65], [5.799, 9.655, 8.715], [3.868, 5.564, 12.554], [3.867, 6.906, 14.479], [5.8, 8.242, 14.486], [5.801, 9.656, 12.589], [0.003, 10.936, 16.333], [0.002, 1.23, 18.34], [1.89, 2.62, 18.302], [1.93, 4.056, 16.419], [0.016, 10.773, 20.237], [0.099, 1.127, 22.193], [1.882, 2.624, 22.229], [1.816, 3.896, 20.265], [0.007, 5.464, 16.326], [0.015, 6.714, 18.308], [1.9, 8.085, 18.262], [1.932, 9.536, 16.404], [0.022, 5.393, 20.237], [-0.002, 6.695, 22.201], [1.89, 8.086, 22.228], [1.826, 9.313, 20.236], [3.869, 10.942, 16.309], [3.866, 1.371, 18.221], [5.841, 2.62, 18.239], [5.804, 4.065, 16.381], [3.85, 10.787, 20.223], [3.748, 1.254, 22.301], [5.826, 2.638, 22.185], [5.898, 4.008, 20.093], [3.864, 5.468, 16.298], [3.866, 6.844, 18.191], [5.842, 8.082, 18.288], [5.804, 9.529, 16.415], [3.823, 5.403, 20.238], [3.858, 6.823, 22.307], [5.831, 8.085, 22.228], [5.902, 9.343, 20.254], [0.007, 10.789, 24.142], [-0.005, 1.229, 26.042], [1.889, 2.626, 26.01], [1.909, 4.02, 24.119], [0.01, 10.774, 27.954], [0.1, 1.171, 29.913], [1.877, 2.735, 30.025], [1.814, 3.889, 27.977], [0.006, 5.383, 24.136], [0.011, 6.721, 26.046], [1.893, 8.089, 26.017], [1.917, 9.452, 24.134], [0.014, 5.373, 27.966], [-0.003, 6.733, 29.931], [1.881, 8.198, 30.041], [1.823, 9.325, 27.98], [3.846, 10.793, 24.156], [3.862, 1.356, 25.957], [5.831, 2.626, 26.003], [5.786, 4.114, 24.212], [3.854, 10.789, 27.982], [3.754, 1.308, 30.042], [5.844, 2.75, 30.066], [5.898, 3.981, 27.874], [3.828, 5.395, 24.154], [3.853, 6.843, 25.97], [5.833, 8.086, 26.01], [5.8, 9.475, 24.122], [3.83, 5.38, 28.01], [3.86, 6.869, 30.054], [5.841, 8.2, 30.026], [5.902, 9.346, 27.974]]}, "run_times": ["r²SCAN+rVV10 relaxation of a strained layer in VASP, 2 runs (4 to 32 atoms): 40 to 1,047 s each on 16 vCPUs (AMD EPYC).", "r²SCAN and HSE06 levels of a strained layer in VASP, 2 runs (4 to 32 atoms): 30 to 2,596 s each on 16 vCPUs (AMD EPYC).", "r²SCAN levels of a strained layer, without and with spin–orbit coupling, in VASP, 2 runs (4 to 32 atoms): 31 to 1,538 s each on 16 vCPUs (AMD EPYC, Intel Xeon).", "r²SCAN relaxation of the superlattice in VASP (128 atoms): 2,315 s on 60 vCPUs (AMD EPYC)."]}